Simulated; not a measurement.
{"step": "Ni(tmeda)(C2H5)Cl* → Ni(tmeda)Cl* + C2H5*", "abbreviations": {"tmeda": "tetramethylethylenediamine, C6H16N2"}, "face": "Ni(111)", "about": "Part of a network of reactions for the thermal atomic layer deposition of Ni on itself. The slab was cut from the crystal at rev-vdW-DF2's lattice (a = 3.497 Å), and is 6.1 Å thick, with its lowest 50% of atoms held. It's a magnet in rev-vdW-DF2, with up to 0.7 μB on an atom, and the learned potentials that proposed its structures take no spin. In rev-vdW-DF2's tests of this slab with Cl, CO and an adatom, a finer k-mesh than the energies' moved an energy of adsorption by up to 0.01 eV (0.8%), a wider cell (where the site was the same) by 0.007 eV (0.4%), and more held layers by 0.01 eV (0.6%), where the percentages are of those energies' mean size. r²SCAN+rVV10 makes the clean slab a stronger magnet than rev-vdW-DF2 does (0.81 μB an atom against 0.65), and can stand apart on it: counted from CH₄ and H₂, it puts a C atom 0.48 eV higher, against at most 0.13 on the pure metals without spin.", "method": "Plane-wave PAW DFT in our DFT code. rev-vdW-DF2 made the structures and vibrations, from starts that learned potentials proposed, and r²SCAN+rVV10, optB88-vdW and RPBE are single points on those structures. optB88-vdW is close kin to rev-vdW-DF2, so their agreement shows little, and RPBE has no dispersion, so it binds large fragments too weakly. A star marks what is adsorbed. Each fragment is alone in its cell on a clean face, where a film that grows is crowded and rough. Energies are electronic, with no zero-point energy unless they say so. The slab is Ni100, with its lowest 50 atoms held, in a cell of 1.32 nm² by 25 Å, with a dipole correction. Its k-mesh is 2×2 shifted for structures and 2×2 shifted for energies, which are extrapolated from a Gaussian smearing of 0.2 eV. Each energy had a search for lower electronic states. rev-vdW-DF2's also tested for a magnet, and the other methods have spin only where it found one. Wavenumbers are with the slab held still, so by the reduced mass the stretch of a bond to one of its atoms is too low, by up to about half where that atom is much the lighter. Reactants and products are each at their lowest found, and apart, from runs that aren't among those timed here. Atoms count as bonded within 1.22 times the sum of their covalent radii plus 0.1 Å, and hollows of different stacking aren't told apart.", "search": "The learned potential PET-MAD began 18 scans and 40 guesses with the bonds half made, and refined the lowest, which it also tried at 24 other places. Another learned potential climbed from 32 copies of the lowest tops. A second search began from a low pose of Ni(tmeda)(C2H5)Cl* that DFT had relaxed. DFT tried 4 of the lowest paths, and a lower one may exist. Moves between sites and conformers are taken to be faster than the step. One calculator jumped between all these structures, which is the likely cause of any warning on its trajectory's energy.", "known_errors": ["Against 15 barriers of small molecules on Ru, Rh, Ir and NiAl, derived from measurements (three are those of functionals that match molecular beams, one of them RPBE), the mean absolute error was 0.41 eV (46% of the mean size) in rev-vdW-DF2, 0.50 (55%) in r²SCAN+rVV10, 0.35 (39%) in optB88-vdW and 0.16 (18%) in RPBE. On average rev-vdW-DF2 put the 7 from the gas 0.56 eV (77%) too low, the 5 splittings on the surface 0.29 eV (31%) too low and the 3 recombinations 0.28 eV (22%) too high. In rev-vdW-DF2, 29 differences between them of over 0.2 eV (0.87 on average) were 58% off, and 86% had the right sign. So rev-vdW-DF2 missed our pass mark (0.2 eV and 25%, with differences under 50% off and 85% right in sign). RPBE met it. Trends between faces are barely tested. No measured case had a halogen, a precursor or a large ligand, or was on Mo or a silicide.", "In all 26 whole reactions that were checked against tabulated enthalpies (of metal halides, carbonyls and RuO₄), all four methods put the way from the gaseous precursor to the film too far uphill, by a mean 1.6 to 1.9 eV a molecule (47% to 57% of the mean size). Their spread doesn't show this error, and how it's shared among the steps is unknown.", "A random 162 steps were searched again on PET-MAD alone, about three times as hard and from another seed. In rev-vdW-DF2 its top was over 0.1 eV lower (about 14% of a typical barrier) in 24, and that much higher in 11. Only 10 of the lower ones were converged saddles that lead to the products, and those were at most 0.5 eV lower.", "As a test of the program alone, VASP made r²SCAN+rVV10 single points on the same structures for 1099 steps of smaller fragments without spin. Its barriers differed from our DFT code's by a mean 0.004 eV (0.6% of their mean size), and by at most 0.03."], "outcome": "The top is a saddle that was converged on DFT's forces, with a negative curvature along its mode. DFT relaxations from its two sides gave the structures before and after it. Those could stop at 0.05 eV/Å, so either may be a shelf and no true minimum.", "top_above_the_reactants_eV": {"rev-vdW-DF2": 0.17, "r²SCAN+rVV10": 0.04, "optB88-vdW": 0.16, "RPBE": 0.25, "range": "0.21 eV, 135% of their mean size (0.13 eV without RPBE)"}, "reaction_energy_eV": {"rev-vdW-DF2": -0.74, "r²SCAN+rVV10": -0.85, "optB88-vdW": -0.69, "RPBE": -1.06, "range": "0.37 eV, 44% of their mean size (0.16 eV without RPBE)", "signs": "agree"}, "rates": {"about": "By transition-state theory, at kT/h over the highest in free energy of the top and the two sides, with no tunnelling, diffusion or count of equivalent paths. Where two fragments meet, a constant is per site, and is to be multiplied by both coverages. The adsorbate's atoms vibrate harmonically on a rigid slab, with imaginary modes and those under 50 cm⁻¹ raised to that, which understates the entropy of what is loosely bound.", "°C": [200, 300, 400], "forward": {"rev-vdW-DF2_zero_point_change_to_the_top_eV": -0.01, "rev-vdW-DF2_prefactor_over_the_top_at_300_°C_per_s": "3.2e+12", "log10_rate_constant_per_s": {"rev-vdW-DF2": [10.8, 11.1, 11.3], "r²SCAN+rVV10": [12.2, 12.2, 12.3], "optB88-vdW": [10.8, 11.1, 11.3], "RPBE": [9.9, 10.4, 10.7], "range": [2.3, 1.8, 1.6], "range_without_RPBE": [1.4, 1.1, 1.0]}}, "backward": {"rev-vdW-DF2_zero_point_change_to_the_top_eV": -0.03, "rev-vdW-DF2_prefactor_over_the_top_at_300_°C_per_s": "1.8e+12", "log10_rate_constant_per_s": {"rev-vdW-DF2": [2.8, 4.5, 5.7], "r²SCAN+rVV10": [3.1, 4.7, 5.8], "optB88-vdW": [3.4, 5.0, 6.1], "RPBE": [-1.4, 1.0, 2.7], "range": [4.8, 4.0, 3.4], "range_without_RPBE": [0.6, 0.5, 0.4]}}}, "in_rev-vdW-DF2": {"apart": {"Ni(tmeda)(C2H5)Cl*": "Ni to 3 Ni; C to 1 Ni; N to 1 Ni; Cl to 1 Ni", "Ni(tmeda)Cl*": "Ni to 3 Ni; Cl to 1 Ni", "C2H5*": "C to 3 Ni"}, "along_the_path": {"before": {"eV_against_the_top_on_the_structures_mesh": -0.18, "parting_Ni1–C2_Å": 1.97, "bonded": "Ni to 3 Ni; C to 1 Ni; N to 1 Ni; Cl to 1 Ni"}, "top": {"eV_against_the_top_on_the_structures_mesh": 0.0, "parting_Ni1–C2_Å": 2.44, "bonded": "Ni to 3 Ni; C to 1 Ni; N to 1 Ni; Cl to 1 Ni"}, "after": {"eV_against_the_top_on_the_structures_mesh": -0.1, "parting_Ni1–C2_Å": 3.17, "bonded": "Ni to 3 Ni; C to 2 Ni; H to 1 Ni; N to 1 Ni; Cl to 2 Ni"}}, "at_the_top": {"bonds_to_the_slab_Å": {"Ni1–Ni(s)": [2.33, 2.39, 2.44], "C2–Ni(s)": [2.0], "N13–Ni(s)": [2.23], "Cl33–Ni(s)": [2.3]}, "own_bonds_Å": {"C2–C5": 1.53, "C9–N13": 1.48, "N13–C14": 1.48, "N13–C18": 1.49, "C18–C21": 1.52, "Ni1–N24": 2.14, "C21–N24": 1.5, "N24–C25": 1.48, "N24–C29": 1.48, "Ni1–Cl33": 2.3}, "bader_charge_e": -0.21, "bader_charges_e": {"Ni1": 0.45, "C2": -0.21, "C5": 0.01, "C9": 0.28, "N13": -0.91, "C14": 0.28, "C18": 0.29, "C21": 0.28, "N24": -0.92, "C25": 0.31, "C29": 0.28, "Cl33": -0.52}, "work_function_eV": {"clean": 5.34, "with_it": 3.61}, "d_band_centre_of_the_bonded_atoms_when_clean_eV": -1.46, "moment_of_the_cell_μB": {"clean": 64.57, "with_it": 64.34}, "largest_move_of_a_slab_atom_Å": 0.28, "wavenumbers_cm-1": "114i 45 60 71 74 100 107 115 120 130 137 157 166 174 185 203 211 214 219 241 246 279 298 312 331 348 370 381 416 443 454 483 533 544 742 798 833 851 923 959 960 972 995 1004 1029 1049 1077 1079 1112 1130 1141 1159 1168 1179 1212 1213 1243 1287 1315 1344 1354 1366 1377 1381 1385 1388 1404 1411 1414 1420 1423 1425 1431 1435 1443 1444 1450 1455 2545 2737 2821 2853 2864 2869 2889 2895 2895 2937 2952 2956 2957 2965 2978 2994 2997 2998 3011 3034 3036", "structure_Å": "Ni1 0.00 0.00 1.91; C2 -0.57 -2.36 2.10; H3 -0.91 -3.42 1.89; H4 0.37 -2.53 2.65; C5 -1.66 -1.74 2.98; H6 -1.74 -2.28 3.94; H7 -1.50 -0.67 3.23; H8 -2.64 -1.78 2.47; C9 4.62 -3.12 3.01; H10 3.65 -3.47 2.64; H11 5.39 -3.81 2.63; H12 4.63 -3.13 4.12; N13 4.92 -1.76 2.51; C14 6.31 -1.42 2.90; H15 6.55 -0.40 2.58; H16 7.01 -2.13 2.42; H17 6.42 -1.50 4.01; C18 4.04 -0.75 3.16; H19 4.29 0.21 2.68; H20 4.31 -0.68 4.23; C21 2.56 -1.07 2.99; H22 2.40 -1.31 1.92; H23 2.29 -1.97 3.56; N24 1.58 0.00 3.37; C25 1.03 -0.26 4.72; H26 1.83 -0.23 5.48; H27 0.28 0.51 4.95; H28 0.55 -1.25 4.74; C29 2.16 1.36 3.36; H30 1.36 2.09 3.56; H31 2.58 1.59 2.37; H32 2.94 1.47 4.13; Cl33 -0.95 2.08 2.17; Ni(s) -0.12 -1.77 0.24; Ni(s) -1.35 0.36 -0.03; Ni(s) 1.17 0.40 -0.05; Ni(s) 4.85 -1.74 0.28; Ni(s) -0.08 2.54 0.09"}}, "notes": ["Whatever has over nine atoms other than H is in a wider cell than the rest. Each energy is taken against its own cell's clean slab."], "run_times": ["a search for a fragment's poses with the learned potential PET-MAD (133 atoms): 1,905 s on 16 vCPUs (AMD EPYC).", "a search for a step's saddles with the learned potential PET-MAD, 2 runs (133 atoms): 1,981 to 4,689 s each on 16 vCPUs (AMD EPYC, Intel Xeon).", "rev-vdW-DF2 search for a saddle and its ends in our DFT code, with the learned potential PET-MAD choosing the steps, 3 runs (133 atoms): 991 to 21,259 s each on 16 vCPUs (Intel Xeon).", "rev-vdW-DF2 relaxation of a slab in our DFT code (100 atoms): 535 s on 16 vCPUs (Intel Xeon).", "rev-vdW-DF2 single point on a slab in our DFT code, with a search for lower electronic states, 3 runs (100 to 133 atoms): 339 to 577 s each on 16 vCPUs (AMD EPYC, Intel Xeon).", "r²SCAN+rVV10 single point on a slab in our DFT code, with a search for lower electronic states, 2 runs (100 to 133 atoms): 732 to 1,389 s each on 16 vCPUs (Intel Xeon).", "optB88-vdW single point on a slab in our DFT code, with a search for lower electronic states, 2 runs (100 to 133 atoms): 526 to 586 s each on 16 vCPUs (Intel Xeon).", "RPBE single point on a slab in our DFT code, with a search for lower electronic states, 2 runs (100 to 133 atoms): 389 to 622 s each on 16 vCPUs (Intel Xeon).", "searches for saddles and their ends with a learned potential, and not DFT (133 atoms): 36 s on one shared H100.", "rev-vdW-DF2 force constants of an adsorbate by finite differences in our DFT code, 6 runs (133 atoms): 1,500 to 2,220 s each on 16 vCPUs (AMD EPYC, Intel Xeon)."]}